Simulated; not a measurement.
{"formula": "Eu2Ni2Al3", "space_group": "C2/m", "property": "Bader charges", "method": {"name": "r²SCAN, with Bader's analysis of the density", "program": "our DFT code", "known_error": "In our tests on over 100 crystals, our DFT code's and VASP's mean charges of an element differed by 0.01 e in the median, and by about 0.3 e at most, in perchlorates, where our DFT code's match a calculation with all the electrons."}, "notes": ["Sites are numbered by element in the order of the structure's list, and are given only where an element's atoms differ by 0.05 e or more.", "A Bader charge is not an oxidation state: in a salt it's usually smaller, and in an alloy it also counts how the atoms share the space.", "Our own script averages the atoms' charges, and gives any maximum of the density on a bond between two like atoms of a non-metal or metalloid to those atoms.", "Electrons between the atoms, as in an electride, count as an atom's unless the density has a maximum there.", "The remaining notes are on the crystal's structure and ground state.", "r²SCAN puts Eu's filled 4f levels too high, which narrows the gap of a compound of divalent Eu or closes it, and its volume can be 5% too small.", "r²SCAN can choose the wrong magnetic order in a metal."], "values": {"mean_charges_e": {"Eu": 1.12, "Ni": -2.29, "Al": 0.79}, "charges_of_unlike_sites_e": {"Al1": 0.95, "Al2": 0.7}, "mean_basin_volumes_Å3": {"Eu": 21.3, "Ni": 24.6, "Al": 14.6}}, "structure": {"cell": {"a": 10.802, "b": 4.067, "c": 7.203, "beta": 121.01}, "sites": [["Eu", "4i", 0.3626, 0, 0.2279], ["Ni", "4i", 0.3799, 0, 0.7944], ["Al", "2a", 0, 0, 0], ["Al", "4i", 0.1561, 0, 0.4355]], "relaxed_in": "r²SCAN", "starting_structure": "a calculated one from the Alexandria database"}, "ground_state": {"method": "r²SCAN", "program": "our DFT code", "energy_above_hull_meV_per_atom": 41, "magnetic_order": "ferromagnetic"}, "run_times": {"this_property": ["Our DFT code, r²SCAN single point with Bader charges (7 atoms, 672 k-points, spin-polarised): 25 s on 16 vCPUs (AMD EPYC)."]}}